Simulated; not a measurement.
{"series": "Crystals of Zr2 with 2 ligands bound by 1 N and 1 O to 2 metal atoms, 5 ligands bound by 1 O, 1 ligand bound by 1 O to 2 metal atoms", "what_changes": "the ligands, or the crystal's form", "about": "These values are gathered from the members' own records, and the series may have further members that aren't given here. A pair of members is compared in the methods that have both. The methods disagree on it if two put it in opposite orders, each by more than any stated margin, and it's otherwise too close to tell if one is within that margin. Signs are counted likewise. A percentage is null where the mean size is within the margin. Agreement between methods doesn't show that they're right.", "quantities": [{"quantity": "the static energy of sublimation, in kJ/mol", "methods_and_checks": ["Plane-wave PAW DFT in VASP 6.6.1, at 520 eV, without spin–orbit coupling. rev-vdW-DF2 relaxed the crystal, with its cell and in its starting symmetry unless a mode at Γ proved clearly unstable, and the free molecule. r²SCAN-D4, r²SCAN+rVV10 and, in all but the dearest crystals, PBE0-D4 are single points on those structures. The compound is taken to stay this crystal and to evaporate whole: melting, other crystal forms, the loss of a ligand and decomposition weren't calculated, so a value doesn't show that it can be sublimed. In a check against measurements, rev-vdW-DF2 met our marks for enthalpies and temperatures, but missed our mark for changes between like compounds. They're mostly halides, carbonyls, cyclopentadienyls and β-diketonates, with no amide or alkoxide. Some vibrations, single points and gases' shapes were redone after its first scores. On 69 measured crystals the enthalpy's mean error was 13% in rev-vdW-DF2, 13% in r²SCAN-D4, 19% in r²SCAN+rVV10 and 11% in PBE0-D4, with biases of +8%, +3%, +17% and +3%. Part of that is the measurements', as two of one compound differ by 13% on average, in the 39 that have several. In rev-vdW-DF2 the change between 92 like pairs was off by 14 kJ/mol (81% of its mean size), with the right sign in 40 of the 53 changes of 10 kJ/mol or more. On 29, the kelvins at which a measured pressure is reached were off by 8%, 12%, 8% and 12%, in that order of methods, and the pressures by a mean 1.0, 1.6, 1.0 and 1.7 powers of ten. For the 16 metal-organics, hypothetical packings included, log10 of the calculated pressure over the measured one averaged +1.2, +1.9, +0.1 and +2.4, and 9 M(acac)3's entropies of sublimation were 12 to 20% too high, which r²SCAN+rVV10's high enthalpies offset. Hypothetical packings were off by 24% in 25 enthalpies and 15% in 6 temperatures, in rev-vdW-DF2. The worst temperature, ZrBr4's, was off by -44%."], "members": [{"member": "Zr2(dmap)2(OiPr)6 (dmap is CN(C)CC(C)[O-]; OiPr is CC(C)[O-]) in P-1, COD 7027342", "rev-vdW-DF2": 163.5, "r²SCAN-D4": 140.0, "r²SCAN+rVV10": 171.1, "PBE0-D4": 129.2}, {"member": "Zr2(C7H17N2O)2(OiPr)6 (C7H17N2O is CN(C)CC([O-])CN(C)C; OiPr is CC(C)[O-]) in C2/c, COD 7027343", "rev-vdW-DF2": 185.2, "r²SCAN-D4": 159.6, "r²SCAN+rVV10": 195.5}], "agreement": {"margin": 2.0, "all methods": {"on_each_member's_sign": {"agree": 2, "disagree": 0}, "on_each_pair's_order": {"agree": 1, "disagree": 0}}, "r²SCAN-D4 against rev-vdW-DF2": {"on_each_member's_sign": {"agree": 2, "disagree": 0}, "on_each_pair's_order": {"agree": 1, "disagree": 0}, "mean_difference": -24.5, "mean_absolute_difference_as_percent_of_the_mean_size": 14.1, "mean_absolute_difference_in_changes_between_members_as_percent_of_their_mean_size": 9.7}, "r²SCAN+rVV10 against rev-vdW-DF2": {"on_each_member's_sign": {"agree": 2, "disagree": 0}, "on_each_pair's_order": {"agree": 1, "disagree": 0}, "mean_difference": 8.95, "mean_absolute_difference_as_percent_of_the_mean_size": 5.1, "mean_absolute_difference_in_changes_between_members_as_percent_of_their_mean_size": 12.4}}}]}